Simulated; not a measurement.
{"fragment": "CCNH", "formula": "C2HN", "face": "NiSi(111)", "about": "Part of a network of reactions for the thermal atomic layer deposition of NiSi on itself. The slab was cut from the crystal at rev-vdW-DF2's lattice (a = 5.156, b = 3.364, c = 5.600 Å), and is 8.2 Å thick, with its lowest 57% of atoms held and Ni and Si outermost. In rev-vdW-DF2 it had the lowest surface energy, by only 1 to 3%, of 39 endings of 9 low-index faces that aren't polar, each in its smallest cell, at chemical potentials midway between those of the film's equilibria with its two neighbouring solids. In rev-vdW-DF2's tests of this slab with Cl, CO and an adatom, a finer k-mesh than the energies' moved an energy of adsorption by up to 0.01 eV (0.8%), a wider cell (where the site was the same) by 0.009 eV (0.7%), and more held layers by 0.03 eV (2.3%), where the percentages are of those energies' mean size.", "method": "Plane-wave PAW DFT. rev-vdW-DF2 made the structures and vibrations, from starts that learned potentials proposed, and r²SCAN+rVV10, optB88-vdW and RPBE are single points on those structures. optB88-vdW is close kin to rev-vdW-DF2, so their agreement shows little, and RPBE has no dispersion, so it binds large fragments too weakly. A star marks what is adsorbed. Each fragment is alone in its cell on a clean face, where a film that grows is crowded and rough. Energies are electronic, with no zero-point energy unless they say so. The slab is Ni42Si48, with its lowest 51 atoms held, in a cell of 1.16 nm² by 25 Å, with a dipole correction. Its k-mesh is 2×2 shifted for structures and 3×3 shifted for energies, which are extrapolated from a Gaussian smearing of 0.2 eV. Each energy had a search for lower electronic states. rev-vdW-DF2's also tested for a magnet, and the other methods have spin only where it found one. Free molecules and solids were relaxed in rev-vdW-DF2 too, in cells and meshes of their own, and each method has one cutoff for them and the slab. Atoms count as bonded within 1.22 times the sum of their covalent radii plus 0.1 Å, and hollows of different stacking aren't told apart. Wavenumbers are with the slab held still, so by the reduced mass the stretch of a bond to one of its atoms is too low, by up to about half where that atom is much the lighter.", "search": "The learned potential PET-MAD relaxed 112 starts, which were made by docking it at random sites. It then tried 64 changes to the lowest. Another learned potential relaxed 144 more starts. DFT relaxed 5 of the proposed structures.", "known_errors": ["Against 9 binding energies of H, O and small molecules on Ru, Rh and Ir, derived from measurements, the mean absolute error was 0.33 eV (29% of the mean size) in rev-vdW-DF2, 0.49 (43%) in r²SCAN+rVV10, 0.33 (29%) in optB88-vdW and 0.29 (25%) in RPBE. In rev-vdW-DF2, all of them were too strong. RPBE's error is mostly that of NH₃ and two alkanes, which it binds too weakly or not at all. In rev-vdW-DF2, 7 differences between them of over 0.2 eV (0.61 on average) were 25% off, and 100% had the right sign. So rev-vdW-DF2 missed our pass mark (0.2 eV and 25%, with differences under 50% off and 85% right in sign). Trends between faces are barely tested. No measured case had a halogen, a precursor or a large ligand, or was on Mo or a compound.", "A random 75 early fragments were searched again, about three times as hard and from another seed. In rev-vdW-DF2 that found a state over 0.1 eV lower (3% of a mean formation energy) in 6 of them, by at most 0.8 eV. The larger ones among them had had about 50 to 65 starts on PET-MAD, where later ones have 112."], "formation_energy_eV": {"reaction": "2 CH4(g) + NH3(g) → CCNH* + 5 H2(g)", "rev-vdW-DF2": 2.94, "r²SCAN+rVV10": 3.06, "optB88-vdW": 2.95, "RPBE": 4.11, "range": "1.17 eV, 36% of their mean size (0.12 eV without RPBE)", "signs": "agree"}, "in_rev-vdW-DF2": {"bonded": "C to 1 Ni and 2 Si; C to 1 Ni and 1 Si; N to 1 Ni and 1 Si", "bonds_to_the_slab_Å": {"C1–Si(s)": [1.87, 1.9], "C1–Ni(s)": [2.08], "C2–Si(s)": [1.89], "C2–Ni(s)": [2.2], "N3–Si(s)": [1.83], "N3–Ni(s)": [2.08]}, "own_bonds_Å": {"C1–C2": 1.41, "C2–N3": 1.47, "N3–H4": 1.03}, "bader_charge_e": -2.79, "bader_charges_e": {"C1": -1.41, "C2": -0.41, "N3": -1.36, "H4": 0.39}, "work_function_eV": {"clean": 4.92, "with_it": 4.59}, "d_band_centre_of_the_bonded_atoms_when_clean_eV": -2.1, "largest_move_of_a_slab_atom_Å": 0.5, "wavenumbers_cm-1": "312 406 407 494 550 637 675 804 945 1201 1267 3359", "poses_and_their_eV_above_it_on_the_structures_mesh": [["C to 1 Ni and 2 Si; C to 1 Ni and 1 Si; N to 1 Ni and 1 Si", 0.0], ["C to 1 Ni and 1 Si; N to 1 Si", 0.56], ["C to 1 Ni and 2 Si; N to 1 Si", 0.57], ["C to 1 Ni and 2 Si; C to 1 Ni and 1 Si; N to 1 Si", 0.6], ["C to 1 Ni and 1 Si; C to 1 Si; N to 1 Si", 0.65]], "structure_Å": "C1 0.00 0.00 0.24; C2 -0.03 -1.38 0.50; N3 -1.34 -2.02 0.70; H4 -1.55 -2.09 1.70; Ni(s) 0.67 -0.88 -1.53; Si(s) -1.55 0.49 -0.68; Si(s) 1.65 0.82 -0.20; Si(s) 1.53 -2.37 0.09; Si(s) -1.71 -3.53 -0.27; Ni(s) -3.08 -1.34 -0.20"}, "run_times": ["a search for a fragment's poses with the learned potential PET-MAD (94 atoms): 683 s on 16 vCPUs (Intel Xeon).", "relaxations with a learned potential, and not DFT (94 atoms): 19 s on one shared H100.", "rev-vdW-DF2 relaxation of a slab, 6 runs (90 to 94 atoms): 40 to 306 s each on 16 vCPUs (AMD EPYC, Intel Xeon).", "rev-vdW-DF2 single point on a slab, with a search for lower electronic states, 3 runs (90 to 94 atoms): 27 to 263 s each on 16 vCPUs (AMD EPYC).", "r²SCAN+rVV10 single point on a slab, with a search for lower electronic states, 2 runs (90 to 94 atoms): 126 to 194 s each on 16 vCPUs (AMD EPYC).", "optB88-vdW single point on a slab, with a search for lower electronic states, 2 runs (90 to 94 atoms): 44 to 60 s each on 16 vCPUs (AMD EPYC).", "RPBE single point on a slab, with a search for lower electronic states, 2 runs (90 to 94 atoms): 29 to 61 s each on 16 vCPUs (AMD EPYC).", "rev-vdW-DF2 force constants of an adsorbate by finite differences in the DFT code (94 atoms): 377 s on 16 vCPUs (AMD EPYC)."]}